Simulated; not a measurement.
{"formula": "Ba4SiP4", "space_group": "P-43n", "property": "Bader charges", "method": {"name": "r²SCAN+rVV10, with Bader's analysis of the density", "program": "our DFT code", "known_error": "In our tests on over 100 crystals, our DFT code's and VASP's mean charges of an element differed by 0.01 e in the median, and by about 0.3 e at most, in perchlorates, where our DFT code's match a calculation with all the electrons."}, "notes": ["Sites are numbered by element in the order of the structure's list, and are given only where an element's atoms differ by 0.05 e or more.", "A Bader charge is not an oxidation state: in a salt it's usually smaller, and in an alloy it also counts how the atoms share the space.", "Our own script averages the atoms' charges, and gives any maximum of the density on a bond between two like atoms of a non-metal or metalloid to those atoms.", "The remaining notes are on the crystal's structure and ground state.", "The gap in r²SCAN+rVV10 is typically 20 to 30% too narrow, by our tests."], "structure": {"cell": {"a": 13.02}, "sites": [["Ba", "8e", 0.1462, 0.1462, 0.1462], ["Ba", "24i", 0.093, 0.3538, 0.8668], ["Si", "2a", 0, 0, 0], ["Si", "6c", 0.25, 0.5, 0], ["P", "8e", 0.3984, 0.3984, 0.3984], ["P", "24i", 0.101, 0.3462, 0.6086]], "relaxed_in": "r²SCAN+rVV10", "starting_structure": "a calculated one from the Materials Project"}, "values": {"mean_charges_e": {"Ba": 1.34, "Si": 1.67, "P": -1.76}, "charges_of_unlike_sites_e": {"Si1": 1.73, "Si2": 1.65}, "mean_basin_volumes_Å3": {"Ba": 29.0, "Si": 9.6, "P": 37.5}}, "ground_state": {"method": "r²SCAN+rVV10", "program": "our DFT code", "energy_above_hull_meV_per_atom": 0, "magnetic_order": "none"}, "run_times": {"this_property": ["Our DFT code, r²SCAN+rVV10 single point with Bader charges (72 atoms, 3×3×3 k-mesh): 69 s on 16 vCPUs (AMD EPYC)."]}}